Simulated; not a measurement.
{"formula": "LaGaO3", "space_group": "Pnma", "property": "core-level binding energy in X-ray photoemission", "of": {"line": "La 3d5/2"}, "method": {"name": "HSE06 without the valence electrons' spin–orbit coupling, with a core electron taken out of one atom in a supercell of 80 atoms, and the valence electrons relaxed (ΔSCF)", "program": "dft", "known_error": "In our tests without moments, this calculation in HSE06 put 15 measured lines of elements past Ti too low by 0.4 to 2.8 eV, so only differences between one element's crystals should be set against measurements."}, "notes": ["The hole leaves the supercell charged. The DFT code adds 0.46 eV for its periodic images, with the electrons' permittivity of 4.6 to 4.7 that it gives in r²SCAN.", "Counted from the valence band's top, an energy tells as much of that top as of the atom's charge, and a spectrum that is counted from the Fermi level would lie higher.", "A real line of La is often split, since a hole can change the filling of the f shell or couple to it, and this gives only one energy for it.", "The energies are the calculation's own, with no measured line to set their scale. In the supercell, the DFT code's search for a lower state of the electrons was off. Satellites, vibrations and surfaces are left out.", "The remaining notes are on the crystal's structure and ground state.", "The gap in r²SCAN is typically 20 to 30% too narrow, by our tests."], "structure": {"cell": {"a": 5.501, "b": 7.782, "c": 5.523}, "sites": [["La", "4c", 0.0203, 0.25, 0.4947], ["Ga", "4a", 0, 0, 0], ["O", "4c", -0.0086, 0.25, 0.9307], ["O", "8d", 0.2262, 0.5371, 0.7267]], "relaxed_in": "r²SCAN", "starting_structure": "a measured one from the Crystallography Open Database"}, "values": {"binding_energy_from_the_valence_band_top_eV": 827.24, "counted_from": "the valence band's top"}, "ground_state": {"method": "r²SCAN", "program": "dft", "energy_above_hull_meV_per_atom": 0, "magnetic_order": "none"}, "notes_on_the_results": {"notes": ["The same calculation in plain r²SCAN gives 829.53 eV. Part of that difference is the core's own, and alike in all of the element's crystals."]}, "run_times": {"this_property": ["HSE06 single point (20 atoms, 32 k-points): 16 s on 16 vCPUs (AMD EPYC).", "r²SCAN DFPT permittivity and Born charges with their ground state (20 atoms, 36 k-points, further k-points of its own for the field's response): 10 s on 16 vCPUs (AMD EPYC).", "pydefect, image-charge correction: 2 s on 4 vCPUs (Intel Xeon).", "HSE06 ΔSCF core-level binding energy from a ground state and a spin-polarised core-hole run (80 atoms, 8 k-points): 36 min on 32 vCPUs (AMD EPYC).", "r²SCAN single point (20 atoms, 32 k-points): 5 s on 4 vCPUs (AMD EPYC).", "r²SCAN ΔSCF core-level binding energy from a ground state and a spin-polarised core-hole run (80 atoms, 8 k-points): 67 s on 16 vCPUs (AMD EPYC).", "Together these used 20 vCPU-hours."]}}